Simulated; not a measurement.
{"formula": "RbBe2NpCl8", "space_group": "R-3", "property": "magnetic ground state among collinear orders", "method": {"name": "r²SCAN+rVV10", "program": "dft", "known_error": "On compounds of Ce, Yb and the actinides in our tests, it told rightly whether a magnet has a net moment or is an antiferromagnet in 29 of 41, and gave moments to 30 of 43 that have no magnetic order."}, "notes": ["The moments are spins alone, and a site's is that within a sphere whose radius is about 0.4 of its atom's shortest bond.", "The values with spin–orbit coupling rest on a further run, with no atom moved and the spins started along c. All the others leave it out. A small change in an actinide's spin doesn't show that the coupling matters little.", "A partly filled 5f shell has several states in r²SCAN, and a calculation can end in one that is up to 0.1 eV per atom above the lowest, with another gap and another ranking of the magnetic orders.", "The moments on neptunium are the spins alone, without the orbital moment, which opposes the spin and is usually as large or larger. The real moments on neptunium, and their order, may be quite different, or they may vanish.", "r²SCAN puts the filled 5f levels of neptunium too high and the empty ones too low, so the real gap may be much wider than r²SCAN's, as it was by 1.5 to 2 eV in our tests of three dioxides."], "caution": "Some of these results are doubtful; see the notes after them.", "structure": {"cell": {"a": 6.158, "c": 27.3}, "sites": [["Rb", "3a", 0, 0, 0], ["Be", "6c", 0, 0, 0.2553], ["Np", "3b", 0, 0, 0.5], ["Cl", "6c", 0, 0, 0.3259], ["Cl", "18f", 0.0184, 0.3209, 0.7727]], "relaxed_in": "r²SCAN+rVV10", "starting_structure": "a calculated one from the Alexandria database"}, "values": {"magnetic_order": "ferromagnetic", "kind_of_order_is_decided_in_this_method": false, "net_moment_μB_per_formula_unit": 4.0, "magnetisation_T": 0.16, "site_moments_μB": {"Np": 3.7}, "with_spin_orbit": {"sizes_of_spin_moments_μB": {"Np": 3.57}, "net_spin_moment_μB_per_formula_unit": 3.88}, "without_it_on_the_same_k_points": {"sizes_of_spin_moments_μB": {"Np": 3.7}, "net_spin_moment_μB_per_formula_unit": 4.0}, "list_of_orders": [{"order": "spins opposed in none of the Np–Np pairs at 6.16 Å and all at 9.77 Å", "energy_meV_per_magnetic_atom": -0.1}, {"order": "parallel spins", "energy_meV_per_magnetic_atom": 0}, {"order": "spins opposed in 2/3 of the Np–Np pairs at 6.16 Å and 1/3 at 9.77 Å", "energy_meV_per_magnetic_atom": 0.0}, {"order": "spins opposed in 2/3 of the Np–Np pairs at 6.16 Å and 2/3 at 9.77 Å", "energy_meV_per_magnetic_atom": 0.0}]}, "ground_state": {"method": "r²SCAN+rVV10", "program": "dft", "energy_above_hull_meV_per_atom": 57}, "notes_on_the_results": {"notes": ["By their coarse meshes of k-points, the list's energies can be several meV off.", "The lowest orders that were compared lie within 1 meV per magnetic atom of each other, so in this method the crystal would order only below about 10 K, if at all, unless other pairs of spins couple more strongly.", "The crystal's relaxation moved far from the starting structure.", "The magnetic order is undecided, since the lowest states are too close to rank with confidence. One of them has opposed spins and no net moment, and the values are for another.", "This is the lowest state found from seven collinear starts. The list's distances and energies, per Np, are from rougher runs with fewer k-points, on the structure relaxed from parallel spins. With the full k-points, and relaxed only where that promised a gain, the best other state lies within 0.1 meV per Np of it."]}}